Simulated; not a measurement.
{"formula": "ErVO4", "space_group": "I4_1/amd", "property": "the elastic constants, and the bulk, shear and Young's moduli", "method": {"name": "small strains, starting from the crystal as relaxed in r²SCAN+D3", "program": "our DFT code", "run_in": "r²SCAN+D3", "as_run": ["Our DFT code strained the relaxed crystal, in r²SCAN+D3."], "in_general": "The cell is strained slightly along each independent direction, its atoms are relaxed, and the elastic constants are read from the stresses, in the ground state's own method and magnetic order. The moduli are Hill's means for a dense polycrystal at 0 K. They say how a perfect crystal gives at first, and nothing of when it yields or breaks. Our DFT code, VASP or ABINIT gives the forces and stresses, and our own scripts fit the constants to them. Outside our DFT code they also relax the atoms, and they correct VASP's stress for its cutoff.", "caveats": ["Our PAW files hold the 4f electrons of Er in the core, as those of a trivalent ion, so its 4f moments and levels are left out unless a method treats that shell by name."]}, "notes": ["Our DFT code strained the relaxed crystal, in r²SCAN+D3."], "caution": "Some of these results are doubtful; see the notes after them.", "structure": {"origin_choice": 2, "cell": {"a": 7.04, "c": 6.222}, "sites": [["Er", "4a", 0, 0.75, 0.125], ["V", "4b", 0, 0.25, 0.375], ["O", "16h", 0, 0.0643, 0.1995]], "relaxed_in": "r²SCAN+D3", "starting_structure": "a measured one from the Crystallography Open Database"}, "values": {"bulk_modulus_in_GPa": 154, "shear_modulus_in_GPa": 58, "Young's_modulus_in_GPa": 154}, "notes_on_the_results": {"notes": ["Elastic constants in GPa (atoms relaxed under strains of about 1%, x along a and y in the plane of a and b): C₁₁ = 283, C₁₂ = 56.6, C₁₃ = 94.8, C₃₃ = 341, C₄₄ = 51.8, C₆₆ = 20.4.", "A polycrystal, by Hill's mean: bulk modulus 154 GPa, shear modulus 57.9 GPa, Young's modulus 154 GPa, Poisson's ratio 0.33. The crystal is so anisotropic that the mean is only a rough guide, since Reuss's and Voigt's bounds put the shear modulus between 47.1 and 68.8 GPa."]}, "run_times": {"this_calculation": ["Our DFT code, r²SCAN+D3 relaxation in a fixed cell for the elastic constants, 2 runs (12 atoms, 5×5×5 k-mesh, 5 steps): 7 to 8 s each on 16 vCPUs (AMD EPYC).", "Our DFT code, r²SCAN+D3 relaxation in a fixed cell for the elastic constants, 2 runs (12 atoms, 5×5×5 k-mesh, 4 steps): 10 s each on 4 vCPUs (AMD EPYC).", "Together these used 5.3 vCPU-minutes."]}}